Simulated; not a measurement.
{"formula": "Eu3Pt7B2", "space_group": "R-3m", "property": "electric field gradients and quadrupole couplings", "method": {"name": "r²SCAN", "program": "dft", "known_error": "These runs use the DFT code's usual PAW data, as the ground state did."}, "notes": ["The gradients are for atoms at rest. Vzz is the tensor's principal value of largest size. A coupling is the size of eQVzz/h, for the isotope's tabulated quadrupole moment Q (Stone, IAEA, INDC(NDS)-0833, 2021). A site's number counts its element's sites in the structure's order.", "Spin–orbit coupling is left out, which can move the gradients at and beside Eu and Pt. In our tests it moved some heavy elements' by next to nothing, and Bi's in Bi₂Se₃ by over half.", "We haven't compared a gradient at Eu with measurement, so the known error doesn't cover it.", "The gradients are those of the magnetic state, whose order, uneven filling of the orbitals or slight distortion can give a site a gradient or an asymmetry that the structure's symmetry forbids. Where it makes a site's atoms differ, the largest is given. An NQR line leaves out the hyperfine field of that order, which would split it.", "The remaining notes are on the crystal's structure and ground state.", "r²SCAN puts Eu's filled 4f levels too high, which narrows the gap of a compound of divalent Eu or closes it, and its volume can be 5% too small.", "r²SCAN can choose the wrong magnetic order in a metal."], "caution": "Some of these results are doubtful; see the notes after them.", "structure": {"cell": {"a": 5.549, "c": 22.975}, "sites": [["Eu", "3a", 0, 0, 0], ["Eu", "6c", 0, 0, 0.1439], ["Pt", "3b", 0, 0, 0.5], ["Pt", "18h", 0.1655, 0.8345, 0.3988], ["B", "6c", 0, 0, 0.3311]], "relaxed_in": "r²SCAN", "starting_structure": "a measured one from the Crystallography Open Database"}, "values": {"sites": {"Eu1": {"Vzz_1e21_V_per_m2": 17.0, "asymmetry": 0.0, "isotope": "151Eu", "quadrupole_coupling_size_MHz": 372, "highest_NQR_line_MHz": 111}, "Eu2": {"Vzz_1e21_V_per_m2": -0.03}, "Pt1": {"Vzz_1e21_V_per_m2": -22.0, "asymmetry": 0.0, "Vzz_axis": "along c"}, "Pt2": {"Vzz_1e21_V_per_m2": -16.8, "asymmetry": 0.64, "Vzz_axis": "at 27° to its shortest bond (to B)"}, "B": {"Vzz_1e21_V_per_m2": -0.13, "asymmetry": 0.0, "isotope": "11B", "quadrupole_coupling_size_MHz": 0.126, "highest_NQR_line_MHz": 0.063}}}, "ground_state": {"method": "r²SCAN", "program": "dft", "energy_above_hull_meV_per_atom": 0, "magnetic_order": "ferromagnetic"}, "notes_on_the_results": {"notes": ["By Löwdin's projections in the DFT code, Pt1's d orbitals hold 9.02 electrons, and dxy + dx²−y² − (dxz + dyz)/2 − dz² is +0.11, with z along the axis of Vzz; Pt2's d orbitals hold 8.87 electrons, and dxy + dx²−y² − (dxz + dyz)/2 − dz² is +0.17, with z along the axis of Vzz. These counts move charge from anions to cations, so they compare only between sites with like neighbours, and to about 0.03 electron. A positive imbalance makes Vzz more positive, but uneven p orbitals, which aren't counted, often outweigh it.", "The gradient at Pt1 and Pt2 is what is left of large parts that cancel.", "At Eu1, Eu2 and B, a coarser mesh of k-points may change the gradient by up to a quarter, or by 0.04 × 10²¹ V/m² where it is small.", "We haven't compared a gradient at Pt1 and Pt2 with measurement, so the known error doesn't cover it.", "At Eu2 the asymmetry comes out as 0.00, and 151Eu's coupling and highest NQR line as 0.69 and 0.207 MHz. Only Vzz is given as a value, and it shows only that the gradient is near zero, since in a metal so small a one may be mostly the k-mesh's noise."]}, "run_times": {"this_property": ["r²SCAN single point with electric field gradients (12 atoms, 1,323 k-points, spin-polarised): 97 s on 16 vCPUs (Intel Xeon).", "r²SCAN single point with electric field gradients on a coarser k-mesh as a check (12 atoms, 500 k-points, spin-polarised): 3.4 min on 4 vCPUs (Intel Xeon).", "r²SCAN single point (12 atoms, 784 k-points, spin-polarised): 56 s on 16 vCPUs (AMD EPYC).", "Together these used 54 vCPU-minutes."]}}